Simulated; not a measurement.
{"material": "amorphous Si₄₉Al₂₂B₂₁Zn₈ oxide", "nominal_atomic_percent": {"Al": 8.13, "B": 7.76, "O": 63.03, "Si": 18.11, "Zn": 2.96}, "how_its_cells_were_made": "The learned potential PET-MAD-S 1.6 cooled 6 melts of about 100 atoms (starting temperature 4300 to 4500 K) at 120 K/ps, with its pressure corrected to DFT's, to 45% of their starting temperature, and then to 300 K in a few ps. VASP, in r²SCAN+rVV10 without spin, then relaxed each glass's atoms and volume at 0 K. Springs kept the hot anions from pairing. So fast a quench leaves more disorder than a real glass has, and the composition may really crystallise or unmix.", "cell": "Number 6 of 6. One cell's values scatter about the glass's.", "atoms_in_the_cell": {"Al": 8, "B": 8, "O": 63, "Si": 18, "Zn": 3}, "structure": {"method": "A learned potential's quench, last relaxed in r²SCAN+rVV10 by our DFT code.", "cubic_cell_side_angstrom": 11.155, "positions_angstrom": {"Al": [[1.04, 8.58, 8.07], [3.37, 3.6, 8.31], [9.8, 4.34, 10.22], [7.11, 4.41, 10.69], [3.27, 6.71, 7.79], [10.87, 5.16, 4.89], [3.19, 10.99, 0.34], [5.7, 2.67, 2.4]], "B": [[5.67, 0.59, 10.04], [1.33, 10.6, 6.65], [9.76, 1.25, 2.25], [5.9, 4.28, 7.47], [8.07, 4.11, 1.6], [2.81, 1.4, 6.62], [8.02, 3.17, 8.22], [0.35, 2.69, 3.46]], "O": [[6.25, 5.73, 10.16], [5.09, 3.64, 8.33], [1.84, 3.08, 1.03], [6.07, 0.89, 2.24], [1.64, 5.4, 10.78], [3.01, 7.46, 6.15], [10.08, 11.15, 2.68], [4.8, 7.12, 8.44], [1.7, 0.68, 6.22], [4.39, 0.51, 10.46], [8.69, 4.7, 0.5], [5.5, 9.93, 7.04], [10.04, 8.5, 2.53], [10.06, 6.46, 4.16], [3.09, 0.73, 1.88], [1.47, 5.62, 4.96], [8.65, 2.1, 7.7], [8.58, 1.48, 1.53], [1.65, 10.49, 10.99], [7.93, 10.1, 1.62], [8.68, 9.35, 7.3], [8.23, 3.55, 9.56], [8.46, 2.73, 5.12], [10.74, 4.84, 6.65], [6.85, 7.57, 6.25], [4.06, 3.06, 2.34], [5.49, 5.24, 6.58], [8.97, 6.68, 7.15], [4.07, 9.66, 1.12], [0.03, 10.15, 6.65], [4.56, 9.28, 4.11], [10.58, 2.29, 2.51], [1.67, 2.3, 3.44], [0.86, 7.94, 0.1], [6.78, 0.57, 10.9], [3.39, 7.19, 0.24], [5.97, 0.79, 8.72], [8.48, 4.14, 2.86], [2.2, 7.49, 9.05], [5.24, 7.61, 2.07], [2.2, 9.69, 7.2], [2.58, 3.12, 9.74], [0.08, 9.38, 9.21], [6.78, 3.62, 1.16], [10.24, 9.91, 0.37], [11.14, 3.36, 10.47], [5.4, 6.66, 4.42], [3.06, 7.21, 3.53], [7.59, 5.28, 4.99], [9.58, 9.01, 4.94], [6.23, 3.26, 3.9], [2.62, 2.72, 6.92], [9.11, 0.33, 5.79], [2.7, 5.11, 7.74], [6.62, 1.13, 6.26], [5.66, 8.26, 10.7], [4.05, 0.87, 6.73], [0.32, 7.23, 7.28], [10.21, 5.63, 9.17], [7.33, 7.77, 8.86], [0.87, 8.17, 4.47], [7.24, 3.97, 7.46], [11.09, 3.53, 4.42]], "Si": [[7.66, 3.84, 4.27], [8.18, 1.56, 6.21], [5.54, 0.35, 7.22], [9.56, 9.85, 1.82], [7.95, 7.9, 7.39], [9.63, 10.02, 6.18], [1.98, 6.97, 10.63], [7.33, 0.42, 1.25], [6.38, 6.18, 5.58], [2.07, 7.11, 4.81], [4.59, 7.73, 3.54], [5.98, 7.2, 9.51], [10.38, 6.11, 7.65], [2.67, 2.3, 2.16], [10.44, 8.0, 4.03], [0.44, 9.47, 10.75], [1.52, 3.75, 10.76], [4.57, 8.17, 0.71]], "Zn": [[4.05, 9.21, 6.17], [1.51, 4.25, 6.44], [4.57, 10.7, 2.76]]}}, "density": {"method": "The volume that VASP's r²SCAN+rVV10 gave after the learned potential's quench.", "known_error": "It was 4% from the measured density (root mean square) in 45 oxide glasses and dense films.", "g_per_cm3": 2.41}, "thermal_conductivity": {"method": "Calculated by the harmonic theory of Allen and Feldman, in r²SCAN+rVV10 without spin, by our plane-wave PAW DFT code. That relaxed the cell's atoms again at its volume, to 0.003 eV/Å, and found its force constants by perturbation theory, at 500 eV and Γ. They were interpolated to 4×4×4 wavevectors, with the long-ranged forces of the Born charges. A mode's diffusivity sums its couplings to the others by the heat flux, and we gave that sum's delta function a Gaussian's standard deviation of 1.5 meV, which is four spacings of the lower half of the modes. The modes have Bose–Einstein statistics, and the structure is frozen at every temperature. Anharmonicity, the long free paths of sound waves, any electrons' heat and a film's interfaces are left out.", "known_error": "It usually reads low, and it failed its check on films. For about 55 bulk oxide glasses at room temperature, it gave a median 0.8 of the measured value, and 0.65 to 1.1 for eight in ten. About a quarter of those were measured as diffusivities, which we multiplied by our own heat capacities. For 19 oxide and nitride films the median was 0.8 too, but that range was 0.5 to 1.6, and it predicted the changes between one laboratory's films no better than assuming none. In–Zn and In–Ga–Zn oxides read 0.45 to 0.75, and no oxide of Hf or Zr could be checked. Other temperatures are nearly unchecked, and the cold values can be much lower still, as Si₃N₄'s was at 100 K.", "at_300_k_w_per_m_k": 0.786, "along_x_y_and_z_at_300_k_w_per_m_k": [0.881, 0.733, 0.746], "by_temperature_w_per_m_k": {"100 K": 0.399, "150 K": 0.546, "200 K": 0.651, "250 K": 0.728, "300 K": 0.786, "400 K": 0.867, "500 K": 0.918, "600 K": 0.952}}, "dielectric_response": {"method": "Perturbation theory in r²SCAN+rVV10 by our DFT code, on a shifted 2×2×2 mesh, with the ions' part from the harmonic modes at Γ. One soft mode can dominate that part in a cell.", "known_error": "These weren't themselves checked against measurements. In 356 oxide cells both constants were a median 2% above those of a method in VASP, whose static constant erred by about 25% against measured oxides. That one was 1.6 to 1.8 times too high for five of nine films with much La or Zr, and only 0.4 to 0.6 of the four highest measured constants, those of Nb₂O₅, SrTa₂O₆, LaLuO₃ and a bismuth borate.", "electronic_dielectric_constant": 2.29, "static_dielectric_constant": 4.67, "mean_born_charges_e": {"Al": 2.62, "B": 2.23, "O": -1.63, "Si": 3.21, "Zn": 2.05}}, "run_times": ["r²SCAN+rVV10 relaxation, perturbation theory with a field and Allen–Feldman sums in our DFT code (100 atoms): 397 s on 16 vCPUs (AMD EPYC)."]}